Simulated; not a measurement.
{"formula": "CeThN2Te", "space_group": "I4mm", "property": "effective masses", "method": {"name": "r²SCAN without spin–orbit coupling or phonons, as the bare bands' conductivity masses, averaged over each edge's carriers at 300 K", "program": "The DFT code and BoltzTraP2 26.3.1"}, "notes": ["A carrier's mass is the harmonic mean over directions.", "The distance to the next band is the least at one k-point, among the states within 0.1 eV of the edge.", "Spin–orbit coupling splits a degenerate valence top, and can make the holes' density-of-states mass lighter.", "In reality an actinide's 5f bands are much changed by spin–orbit coupling and by correlation, which are left out, so the figures for any edge that is made of them are only a rough guide.", "Coordinates of k are in the reciprocal axes of the conventional cell.", "The remaining notes are on the crystal's structure and ground state.", "With spin–orbit coupling a gap in r²SCAN is usually too narrow, so it needn't be nearer the real one than the gap without."], "caution": "Some of these results are doubtful; see the notes after them.", "structure": {"cell": {"a": 4.054, "c": 12.987}, "sites": [["Ce", "2a", 0, 0, 0], ["Th", "2a", 0, 0, 0.3276], ["N", "4b", 0, 0.5, 0.4174], ["Te", "2a", 0, 0, 0.6645]], "relaxed_in": "r²SCAN", "starting_structure": "a calculated one from the Alexandria database"}, "values": {"electron_mass_mₑ": 20, "electron_masses_by_direction_mₑ": {"in the ab plane": 33, "along c": 11}, "electron_density_of_states_mass_mₑ": 26, "effective_density_of_conduction_states_at_300_K_per_cm3": 3.3e+21, "conduction_bottom_at": "near k = (0.2, 0.2, 0)", "distance_to_the_next_conduction_band_eV": 0.0, "hole_mass_mₑ": 0.54, "hole_masses_by_direction_mₑ": {"in the ab plane": 0.43, "along c": 1.2}, "hole_density_of_states_mass_mₑ": 2.0, "effective_density_of_valence_states_at_300_K_per_cm3": 7e+19, "valence_top_at": "Γ", "distance_to_the_next_valence_band_eV": 0.0}, "ground_state": {"method": "r²SCAN", "program": "dft", "energy_above_hull_meV_per_atom": 5, "magnetic_order": "none"}, "notes_on_the_results": {"notes": ["Two bands meet at the valence top, to within 5 meV.", "HSE06 puts the conduction bottom at zone-boundary point k = (0, 0, 1), so the electrons' masses may differ from these.", "The conduction band may be cerium's 4f, which r²SCAN misplaces.", "The remaining notes are on the crystal's structure and ground state.", "Without spin–orbit coupling, a narrow gap in r²SCAN of a compound of Sb, Te, Hg or Tl can be too wide as well as too narrow."], "on_the_method": {"known_error": "We have no test on bands as narrow as its electrons', whose masses depend strongly on the functional, and whose real carriers often hop as small polarons."}}, "run_times": {"this_property": ["r²SCAN single point with band energies, 7 runs (5 atoms, 243 k-points): from 8 s (bands at 2 k-points) to 23 s (bands at 320 k-points) on 4 vCPUs (AMD EPYC), summing to 1.8 min.", "BoltzTraP2, band interpolation and Boltzmann transport (5 atoms, 8 bands, 725 irreducible k-points): 31 s on 4 vCPUs (Intel Xeon).", "Together these used 9.3 vCPU-minutes."]}}